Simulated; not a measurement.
{"formula": "AgMg2GaTe4", "space_group": "I-42m", "property": "core-level shift in X-ray photoemission", "of": {"line": "Ag 3d", "reference": "silver, in space group 225"}, "method": {"name": "r²SCAN without spin–orbit coupling, with a core electron taken out of one atom in a supercell of 64 atoms, and the valence electrons relaxed (ΔSCF). Our own script subtracts the reference crystal's result", "program": "VASP 6.6.1, with our DFT code and pydefect 0.10.1 for a charged supercell's images", "known_error": "In our tests on 31 lines of mostly covalent crystals with a gap and no oxygen or halogen, it missed the measured shifts by 0.3 eV on average, usually too high, and by about 0.9 in diamond, AlN and ZnS, while in ionic oxides most shifts were about 1 eV too high."}, "notes": ["The hole leaves the supercell charged. The screening part includes a correction of +0.24 eV for its periodic images, with the electrons' permittivity of 6.6 to 6.8 that our DFT code gives in r²SCAN.", "Counted from the valence band's top, as the known error's measurements of such crystals are too, a shift tells as much of that top as of the atom's charge. Counted from the Fermi level, as most spectra are, the line would lie higher by up to that top's real distance from the conduction band. The top is r²SCAN's, whose error differs between kinds of state, so a small shift between two crystals with unlike tops may be the functional's.", "If the valence band's top is mainly of the p states of Te, spin–orbit coupling would raise it, and the shift with it, by tenths of an eV.", "A positive shift is a higher binding energy than the reference's. The initial-state part is from the level's depth in the ground state, and the screening part is positive where the hole is screened less well than in the reference. Satellites, vibrations and surfaces are left out.", "The level's depth is from the crystal's own cell, and the screening part from two runs of the supercell with the same settings, with the hole and without. There the hole's atom is a species of its own, and the others may have softer PAW files.", "The reference was calculated at its measured structure.", "The remaining notes are on the crystal's structure and ground state.", "r²SCAN+rVV10 puts Cu's and Ag's filled d levels too high, so such a compound's gap is typically 0.6 to 1.1 eV too narrow, and can close.", "With spin–orbit coupling a gap in r²SCAN+rVV10 is usually too narrow, so it needn't be nearer the real one than the gap without."], "values": {"binding_energy_from_the_valence_band_top_eV": 367.46, "binding_energy_shift_eV": -0.84, "initial_state_part_eV": -1.65, "screening_part_eV": 0.8, "counted_from": "the valence band's top", "reference_counted_from": "the Fermi level"}, "structure": {"cell": {"a": 6.403, "c": 12.398}, "sites": [["Ag", "2a", 0, 0, 0], ["Mg", "4d", 0, 0.5, 0.25], ["Ga", "2b", 0, 0, 0.5], ["Te", "8i", 0.2383, 0.2383, 0.3792]], "relaxed_in": "r²SCAN+rVV10", "starting_structure": "a calculated one from the Alexandria database"}, "ground_state": {"method": "r²SCAN+rVV10", "program": "our DFT code", "energy_above_hull_meV_per_atom": 15, "magnetic_order": "none"}, "run_times": {"this_property": ["Our DFT code, r²SCAN DFPT permittivity and Born charges with their ground state (8 atoms, 75 k-points, 7×7×7 k-mesh for the density and further k-points of its own for the field's response): 52 s on 16 vCPUs (Intel Xeon).", "pydefect, image-charge correction: 2 s on 4 vCPUs (Intel Xeon).", "Its runs, timed or not, include those on its reference."]}}